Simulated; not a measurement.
{"formula": "VMnCo2", "space_group": "P4/mmm", "property": "electric field gradients and quadrupole couplings", "method": {"name": "r²SCAN", "program": "dft", "known_error": "In our tests on 74 crystals, none a known magnet or with a U, 83 quadrupole couplings lay typically 10% from the measured ones, but small ones can be far off, and in four salts with nearly degenerate d orbitals Fe's Mössbauer splittings were mostly 1.6 to 3 times too large."}, "notes": ["The gradients are for atoms at rest. Vzz is the tensor's principal value of largest size. A coupling is the size of eQVzz/h, for the isotope's tabulated quadrupole moment Q (Stone, IAEA, INDC(NDS)-0833, 2021).", "The gradients are those of the magnetic state, whose order, uneven filling of the orbitals or slight distortion can give a site a gradient or an asymmetry that the structure's symmetry forbids. Where it makes a site's atoms differ, the largest is given. An NQR line leaves out the hyperfine field of that order, which would split it.", "The remaining notes are on the crystal's structure and ground state.", "r²SCAN puts the magnetic metals Cr, Fe and Co too low in energy beside many of their compounds, so one that has been made can seem unstable, most of all where that element is among its competing phases.", "r²SCAN can give a metal moments that are too large, or that the real one lacks, and can choose the wrong order."], "caution": "Some of these results are doubtful; see the notes after them.", "values": {"sites": {"V": {"Vzz_1e21_V_per_m2": 0.52, "asymmetry": 0.0, "Vzz_axis": "along c", "isotope": "51V", "quadrupole_coupling_size_MHz": 0.656, "highest_NQR_line_MHz": 0.141}, "Mn": {"Vzz_1e21_V_per_m2": -2.18, "asymmetry": 0.0, "isotope": "55Mn", "quadrupole_coupling_size_MHz": 17.4, "highest_NQR_line_MHz": 5.21}, "Co": {"Vzz_1e21_V_per_m2": 5.53, "asymmetry": 0.49, "isotope": "59Co", "quadrupole_coupling_size_MHz": 56.1, "highest_NQR_line_MHz": 11.7}}}, "structure": {"cell": {"a": 3.538, "c": 3.793}, "sites": [["V", "1a", 0, 0, 0], ["Mn", "1c", 0.5, 0.5, 0], ["Co", "2e", 0, 0.5, 0.5]], "relaxed_in": "r²SCAN", "starting_structure": "a calculated one from the Alexandria database"}, "ground_state": {"method": "r²SCAN", "program": "dft", "energy_above_hull_meV_per_atom": 150, "magnetic_order": "ferrimagnetic"}, "notes_on_the_results": {"notes": ["By Löwdin's projections, V's d orbitals hold 3.96 electrons, and dxy + dx²−y² − (dxz + dyz)/2 − dz² is +0.17, with z along the axis of Vzz. These counts move charge from anions to cations, so they compare only between sites with like neighbours, and to about 0.03 electron. A positive imbalance makes Vzz more positive, but uneven p orbitals, which aren't counted, often outweigh it.", "At Mn and Co, a coarser mesh of k-points may change the gradient by up to a quarter, or by 0.04 × 10²¹ V/m² where it is small.", "The remaining notes are on the crystal's structure and ground state.", "The crystal lies 150 meV per atom above another structure of this formula, one from our own calculations in space group Fm-3m."]}, "run_times": {"this_property": ["r²SCAN single point with electric field gradients, 2 runs (4 atoms, spin-polarised): 44 s (7,680 k-points) and 50 s (20,328 k-points) on 16 vCPUs (AMD EPYC).", "r²SCAN single point (4 atoms, 4,394 k-points, spin-polarised): 89 s on 4 vCPUs (AMD EPYC).", "Together these used 31 vCPU-minutes."]}}